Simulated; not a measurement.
{"formula": "SrBeAs2", "space_group": "Fmm2", "property": "optical response and colour of a metal", "method": {"name": "r²SCAN", "program": "dft", "known_error": "In our tests on 21 metals, its reflectance near 633 nm missed the measured one by 4 percentage points in the median, but by 19 to 28 in copper, TiN and AuAl₂, and in an earlier test by 38 in VN."}, "notes": ["The spectrum is that of independent particles, without local fields or spin–orbit coupling. The free electrons' damping isn't calculated, but taken as 0.1 eV. The transitions between bands are smeared by 0.1 eV, and their lifetimes, which would smooth peaks and dips, are left out.", "A reflectance is a flat surface's at normal incidence, and the colour is that of its mirror reflection in daylight. They and ε are means over polarisations. The film is free-standing and has that mean ε, and the sunlight is AM1.5G. The sphere is far smaller than the wavelength, and a value for a range is a mean over photon energy. The dip is the lowest clear local minimum from 390 to 750 nm, and its place is only rough."], "caution": "Some of these results are doubtful; see the notes after them.", "structure": {"cell": {"a": 5.602, "b": 21.793, "c": 5.518}, "sites": [["Sr", "8c", 0, 0.1139, 0], ["Be", "8b", 0.25, 0.25, 0.2497], ["As", "8c", 0, 0.19, 0.4997], ["As", "8d", 0.2203, 0, 0.2719]], "relaxed_in": "r²SCAN", "starting_structure": "a calculated one from the Alexandria database"}, "values": {"unscreened_plasma_energy_of_free_electrons_eV": null, "polarisation_of_plasmon_and_onset": "none, as they are those of the mean ε", "lowest_plasmon_eV": null, "interband_onset_eV": null, "reflectance_percent": {"450 nm": 30, "550 nm": 36, "633 nm": 36, "650 nm": 36}, "permittivity_at_633_nm": {"ε1": 10, "ε2": 4.8}, "dip_in_reflectance": {"wavelength_nm": 430, "reflectance_percent": 29}, "interband_ε2": {"0.5 eV": 27, "0.75 eV": 27, "1 eV": 21, "1.25 eV": 7.4, "1.5 eV": 4.0, "2 eV": 5.2, "3 eV": 6.4, "5 eV": 14}, "colour_CIELAB": {"L*": 66, "a*": -3, "b*": 6, "C*": 7}, "sunlight_absorbed_by_an_opaque_piece_percent": 60, "daylight_through_a_10_nm_film_percent": 43, "width_of_hyperbolic_range_eV": 0.55, "absorption_of_a_small_sphere_in_water_um2_per_um3": {"400 to 700 nm": 12, "700 to 1350 nm": 4.3}, "mean_interband_ε2_from_800_to_2500_nm": 17}, "ground_state": {"method": "r²SCAN", "program": "dft", "energy_above_hull_meV_per_atom": 5, "magnetic_order": "none"}, "notes_on_the_results": {"notes": ["In this method it is a semimetal, whose few free carriers depend on how the Fermi level is smeared. Their plasma energy comes out about 0.6 eV (0.2 along a, 0.0 along b and 1.0 along c), which is too rough to count as a value, and the plasmon gets none either.", "Up to 8 eV, the mean ε₂ of the transitions between bands has local peaks of 11 at 2.4 eV and 15 at 5.2 eV. It is already over 1 at 0.3 eV, the lowest energy that is looked at, so no onset is given.", "At 633 nm, by axis, ε is 22 + 6.6i along a, 9.3 + 1.8i along b and −0.88 + 5.9i along c. Depending on the polarisation, it reflects 43% along a, 26% along b and 37% along c, a contrast of 17 points.", "Between 0.5 and 5 eV, a small sphere of it in water absorbs with its most prominent peak at 2.56 eV, where its cross-section for each volume is 13 μm² per μm³ and ε is 2.3 + 4.9i for the polarisation that absorbs most. By 5 eV that cross-section has risen further, to 30. The sphere's plasmon needs ε₁ near −3.5 and a small ε₂.", "From 1.12 eV to 1.67 eV the crystal is hyperbolic: ε₁ is negative for one polarisation and positive for another, and in both larger in size than ε₂. The loss matters least at 1.44 eV, where ε is 15 + 2.6i along a, 8.7 + 2.0i along b and −15 + 8.8i along c. Its lower end is set by the negative ε₁, and just beyond it ε is −33 + 35i along c. Its upper end is set by the negative ε₁, and just beyond it ε is −5.3 + 5.4i along c.", "The remaining notes are on the crystal's structure and ground state.", "The ground state's bands, in r²SCAN, touch or overlap only slightly, and that functional can close a real gap."]}, "run_times": {"this_property": ["r²SCAN single point with independent-particle optics (8 atoms, 243 k-points, 101 bands, k·p interpolation between the k-points): 3.1 min on 4 vCPUs (Intel Xeon)."]}}